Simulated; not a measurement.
{"formula": "K2HgSnTe4", "space_group": "I-42m", "property": "spin–orbit splittings at the band edges", "method": {"name": "r²SCAN with spin–orbit coupling", "program": "dft", "known_error": "In our tests on 11 semiconductors with no atom heavier than tellurium, r²SCAN's split-off energies were typically 5% under the measured ones (in Carrier and Wei, arXiv:cond-mat/0403409), while its gaps are usually too narrow, and its spin splittings have had only one test against measurement (Sakano et al., arXiv:1205.3005)."}, "notes": ["The bands, and so the gap, were made self-consistent with spin–orbit coupling, with no atom moved.", "Coordinates of k are in the reciprocal axes of the conventional cell.", "The remaining notes are on the crystal's structure and ground state.", "Without spin–orbit coupling, a narrow gap in r²SCAN+rVV10 of a compound of Sb, Te, Hg or Tl can be too wide as well as too narrow.", "With spin–orbit coupling a gap in r²SCAN+rVV10 is usually too narrow, so it needn't be nearer the real one than the gap without."], "values": {"r²SCAN_gap_without_the_coupling_eV": 0.69, "r²SCAN_gap_with_the_coupling_eV": 0.57, "valence_top_at": "near k = (0.17, 0.17, 0)", "conduction_bottom_at": "near k = (0.99, 0.01, 0)", "valence_spin_splitting_meV": 20, "conduction_spin_splitting_meV": 6, "conduction_spin_splitting_coefficient_α_eV_Å": 0.26}, "structure": {"cell": {"a": 8.576, "c": 7.343}, "sites": [["K", "4c", 0, 0.5, 0], ["Hg", "2a", 0, 0, 0], ["Sn", "2b", 0, 0, 0.5], ["Te", "8i", 0.1781, 0.1781, 0.2616]], "relaxed_in": "r²SCAN+rVV10", "starting_structure": "a calculated one from the Materials Project"}, "ground_state": {"method": "r²SCAN+rVV10", "program": "dft", "energy_above_hull_meV_per_atom": 0, "magnetic_order": "none"}, "notes_on_the_results": {"notes": ["Without the coupling, neither edge is a threefold level that lies clear of the other bands, so no split-off energy is given.", "Spins at the valence edge: the band's two branches lie 20 meV apart. The edge lies 0.173 Å⁻¹ from Γ, where time reversal makes them meet, and 21 meV higher than the band there. That is more than the splitting, so the edge has been moved by something else, and no linear coefficient describes it.", "Spins at the conduction edge: the band's two branches lie 5.7 meV apart. The edge lies 0.011 Å⁻¹ from the zone-boundary point k = (1, 0, 0), where time reversal makes them meet, and 1.2 meV lower than the band there. Near that point they part by 2αk, with a linear coefficient α of 0.26 eV Å across [0 0 1] and next to nothing along it. The spins turn the opposite way to k as k goes round the point, in Dresselhaus's pattern. Their component along any one axis makes up at most 50% of their squared length, with each direction of k weighted by its splitting squared. Rashba's pattern makes up 0% of the spins' squared length, with the same weights."]}, "run_times": {"this_property": ["r²SCAN single point, 2 runs (8 atoms): 4 s (32 k-points) and 12 s (144 k-points) on 4 vCPUs (Intel Xeon 6975P-C).", "r²SCAN single point with band energies, 2 runs (8 atoms, 5×5×5 k-mesh): 20 s (bands at 60 k-points) and 21 s (bands at 21 k-points) on 4 vCPUs (Intel Xeon).", "r²SCAN+SOC single point with band energies (8 atoms, 4×4×4 k-mesh, with a search for the band edges over many further k-points): 24 s on 16 vCPUs (AMD EPYC).", "Together these used 10 vCPU-minutes."]}}